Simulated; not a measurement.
{"formula": "Ca2Mg2GeSi", "space_group": "P4mm", "property": "point defect", "of": {"defect": "La on Ca's site", "site": ["Ca", "1a", 0, 0, 0]}, "method": {"name": "HSE06 supercell at one k-point, with the atoms held where r²SCAN left them after a search in PBEsol, and corrected for its size", "program": "VASP 6.6.1, with our DFT code for the band gap and the permittivities, and pydefect 0.10.1 for the correction"}, "notes": ["Only the nearest neighbours are listed, so longer bonds may be left out."], "caution": "Some of these results are doubtful; see the notes after them.", "values": {"host_band_gap_eV": 0.5, "stable_charges": [1, 0], "transition_levels": [{"charges": "+1/0", "above_valence_band_eV": null, "below_conduction_band_eV": null}]}, "structure": {"cell": {"a": 4.391, "c": 7.295}, "sites": [["Ca", "1a", 0, 0, 0], ["Ca", "1b", 0.5, 0.5, 0.3086], ["Mg", "2c", 0.5, 0, 0.6554], ["Ge", "1a", 0, 0, 0.4214], ["Si", "1b", 0.5, 0.5, 0.8853]], "relaxed_in": "r²SCAN", "starting_structure": "a calculated one from the Open Quantum Materials Database"}, "ground_state": {"method": "r²SCAN", "program": "our DFT code", "energy_above_hull_meV_per_atom": 24, "magnetic_order": "none"}, "notes_on_the_results": {"notes": ["Charges from +1 to −1 were calculated, in a supercell of 48 atoms whose images lie 11.4 Å apart. There, at one mean-value k-point, away from Γ, VASP relaxed eleven defect structures with PBEsol, and then, with r²SCAN, the best at each charge that the defect held. A relaxation stops, often at its first step in the second functional, once it is predicted to gain under 4 meV more in the first or 8 meV in the second, and that gain is counted. One that runs out of steps may have up to 50 meV left. The size correction (after Kumagai and Oba) uses a static permittivity of 23 to 27 by axis, from our DFT code's perturbation theory with r²SCAN. That functional gives this crystal a direct gap of only 0.32 eV, so the permittivity is a rough one, from a coarse k-mesh that avoids the points of high symmetry. Of two sites it is on the one that is lowest at a charge of +1, by 0.03 eV in PBEsol. Its other charges were started only there, and on another site its levels may differ.", "VASP then ran HSE06 on two of the defect's structures and on the perfect cell, with the atoms held. Those are the states that were stable in r²SCAN or might become so, with any other spin that lay lowest in PBEsol but that neither of the two could hold, and the hybrid hasn't tested any other charge. The valence-band top is the perfect cell's highest level, moved by r²SCAN's step from its k-point to the true top, and the gap of 0.5 eV is HSE06's by our DFT code.", "A carrier is widely spread in the hybrid. In so small a cell its exchange with itself and the size correction then make its level too deep, so that isn't settled.", "As the Fermi level rises through the gap, the defect's charge goes from +1 to 0. (+1/0) isn't settled, and came out 0.34 eV above the valence-band top and 0.16 eV below the conduction-band bottom. No negative state was found to be stable in the gap.", "Counting from the valence-band top, the study from r²SCAN's energies, in the same gap, has (+1/0) shallow, about 0.011 eV from the conduction-band bottom by a hydrogen-like model.", "At a charge of +1, it has 1 Ge at 3.05 Å, 4 Si at 3.19 Å and 4 Mg at 3.38 Å, where Ca had 1 Ge at 3.07 Å, 4 Si at 3.22 Å and 4 Mg at 3.34 Å. At a charge of 0, with one unpaired electron, it has 1 Ge at 3.07 Å, 4 Si at 3.19 Å and 4 Mg at 3.37 Å, where Ca had 1 Ge at 3.07 Å, 4 Si at 3.22 Å and 4 Mg at 3.34 Å.", "At a charge of 0 a carrier has a wide orbital, which in so small a cell gains up to 0.12 eV too much by exchange with itself, so it may be bound that much less.", "Where La has a partly filled d or f shell, its levels are less sure, since its structures and spins come from semilocal functionals, and a hybrid too can misplace such a shell. At a charge of −1 the extra electrons spread widely from each of the search's usual starting structures that settled in PBEsol, whose conduction band lies too low. So four distorted starting structures were relaxed again at a k-point where that band lies 0.40 eV higher. None gave a settled structure with those electrons localised in the gap. A DX centre isn't ruled out.", "The remaining notes are on the crystal's structure and ground state.", "In r²SCAN, a gap as narrow as this crystal's is often half the real one, or less."], "on_the_method": {"known_error": "Twenty donors' levels were 0.13 eV from measured ones on average, but the eight deeper than 0.1 eV were 0.3 off and the worst 1.2."}}, "run_times": {"this_property": ["Our DFT code, r²SCAN single point (6 atoms, 64 k-points): 7 s on 4 vCPUs (Intel Xeon).", "Our DFT code, HSE06 single point with band energies, 6 runs (6 atoms, 108 k-points): from 31 s (bands at 4 k-points) to 97 s (bands at 6 k-points) on 16 vCPUs, summing to 6.1 min.", "Our DFT code, r²SCAN single point with band energies (6 atoms, 128 k-points, bands at 4 k-points): 9 s on 4 vCPUs (Intel Xeon).", "Our DFT code, r²SCAN DFPT permittivity and Born charges with their ground state (6 atoms, 75 k-points): 3.2 min on 4 vCPUs (Intel Xeon).", "Our DFT code, r²SCAN DFPT Γ-point phonons with their ground state (6 atoms, 75 k-points): 10 min on 4 vCPUs (Intel Xeon).", "pydefect, finite-size charge corrections, 11 runs: 2 to 3 s each on 4 vCPUs, summing to 23 s.", "Its runs, timed or not, include those on the perfect crystal, and the semilocal search for the defect's structures."]}}